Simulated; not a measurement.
{"formula": "HfZrTiNi3PdAs4", "space_group": "Pm", "property": "plasma frequency and Fermi velocity", "method": {"name": "r²SCAN", "program": "The DFT code and BoltzTraP2 26.3.1", "known_error": "In our tests on 28 metals, its plasma frequencies missed the measured ones by 13% in the median and were mostly too high, most of all in the magnets Fe and FeSn, at 1.7 and 2.6 times the measured."}, "notes": ["BoltzTraP2 interpolated the bands from 2352 irreducible k-points. The sums over the Fermi surface are at 300 K, without spin–orbit coupling. The plasma frequency is Drude's, unscreened. All electrons are taken to have one mean free path λ, which isn't calculated. Correlations that make electrons heavier are left out."], "caution": "Some of these results are doubtful; see the notes after them.", "values": {"plasma_frequency_eV": 0.87, "rms_fermi_velocity_1e5_m_per_s": 1.84, "resistivity_times_mean_free_path_1e-16_ohm_m2": 131, "lowest_plasma_frequency_eV": 0.53, "highest_plasma_frequency_eV": 1.08, "resistivity_times_mean_free_path_along_best_axis_1e-16_ohm_m2": 79.0, "resistivity_times_mean_free_path_along_worst_axis_1e-16_ohm_m2": 333}, "structure": {"cell": {"a": 6.347, "b": 3.772, "c": 7.304, "beta": 90.68}, "sites": [["Hf", "1a", 0, 0, 0], ["Zr", "1b", 0.0675, 0.5, 0.3739], ["Ti", "1a", 0.5098, 0, 0.8649], ["Ni", "1a", 0.4009, 0, 0.2408], ["Ni", "1a", 0.905, 0, 0.6259], ["Ni", "1b", 0.6904, 0.5, 0.1206], ["Pd", "1b", 0.1746, 0.5, 0.7474], ["As", "1a", 0.3257, 0, 0.5543], ["As", "1a", 0.7647, 0, 0.3154], ["As", "1b", 0.313, 0.5, 0.068], ["As", "1b", 0.7677, 0.5, 0.7886]], "relaxed_in": "r²SCAN", "starting_structure": "a calculated one from the Open Quantum Materials Database"}, "ground_state": {"method": "r²SCAN", "program": "dft", "energy_above_hull_meV_per_atom": 37, "magnetic_order": "none"}, "notes_on_the_results": {"notes": ["The plasma frequency is 1.08 eV along b, 0.90 at 19° from the normal to the ab plane and 0.53 at 19° from a, with a root mean square of 0.87. On their own k-mesh, these sums have 0.13 states per eV and atom at the Fermi level.", "The resistivity times λ is 79.0 × 10⁻¹⁶ Ω m² along b, 138 at 20° from the normal to the ab plane and 333 at 20° from a, with a harmonic mean of 131.", "In this method it has few carriers, whose number rests on a slight overlap of the bands, so these figures are only rough.", "The remaining notes are on the crystal's structure and ground state.", "The ground state's bands, in r²SCAN, touch or overlap only slightly, and that functional can close a real gap."]}, "run_times": {"this_property": ["r²SCAN single point with band energies, 8 runs (11 atoms, 252 k-points): from 30 s (bands at 124 k-points) to 1.8 min (bands at 1,176 k-points) on 16 vCPUs, summing to 9.1 min.", "BoltzTraP2, band interpolation and Boltzmann transport, 4 runs (11 atoms, 5 bands): from 2 s (124 irreducible k-points) to 35 s (2,352 irreducible k-points) on 4 vCPUs (AMD EPYC), summing to 43 s.", "Together these used 2.5 vCPU-hours."]}}